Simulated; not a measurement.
{"series": "Permittivity and gap: rutile TiO₂ with n times 1 Pb for Ti and 1 O vacancy, in the lowest arrangement found, stress-free", "what_changes": "the share", "about": "These values are gathered from the members' own records, and the series may have further members that aren't given here. A pair of members is compared in the methods that have both. The methods disagree on it if two put it in opposite orders, each by more than any stated margin, and it's otherwise too close to tell if one is within that margin. Signs are counted likewise. A percentage is null where the mean size is within the margin. Agreement between methods doesn't show that they're right.", "quantities": [{"quantity": "1000 over the mean static permittivity", "methods_and_checks": [{"for": ["n = 0"], "about": "DFT in VASP at 0 K, in small ordered cells, from structures that the learned potential PET-MAD proposed. Each functional has its own relaxations. A ferroelectric cell's permittivity is that of one frozen domain. So a dopant or strain that makes it more polar can lower it here, and yet raise it at room temperature, by bringing the Curie point nearer. No such permittivity has a check against measurements. Of the checks against measurements that bear on such cells, r²SCAN+rVV10 passed 1 and missed 2, as the members' records say. Undoped rutile TiO₂ is much too soft here. Its permittivity in r²SCAN+rVV10 is about 270 along a and 440 along c, against a measured 90 and 167 at room temperature, and 115 and 251 at 4 K (Samara and Peercy). So it probably turns polar too readily with strain or dopants. In PBEsol even the stress-free crystal distorts, by its vibration at (½, ½, ¼), which the real one doesn't."}, {"for": ["n = 1 in 16 formula units, Ti₁₅PbO₃₁", "n = 1 in 12 formula units, Ti₁₁PbO₂₃", "n = 1 in 8 formula units, Ti₇PbO₁₅", "n = 2 in 8 formula units, Ti₆Pb₂O₁₄"], "about": "DFT in VASP at 0 K, in small ordered cells, from structures that the learned potential PET-MAD proposed. Each functional has its own relaxations. A ferroelectric cell's permittivity is that of one frozen domain. So a dopant or strain that makes it more polar can lower it here, and yet raise it at room temperature, by bringing the Curie point nearer. No such permittivity has a check against measurements. Of the checks against measurements that bear on such cells, r²SCAN+rVV10 passed 1 and missed 3, as the members' records say. It missed the check of changes with doping and alloying. A doped cell is one arrangement in one shape of cell, either of which can decide the sign of a change. Undoped rutile TiO₂ is much too soft here. Its permittivity in r²SCAN+rVV10 is about 270 along a and 440 along c, against a measured 90 and 167 at room temperature, and 115 and 251 at 4 K (Samara and Peercy). So it probably turns polar too readily with strain or dopants. In PBEsol even the stress-free crystal distorts, by its vibration at (½, ½, ¼), which the real one doesn't."}], "members": [{"member": "n = 0", "note": "Its own record lists a doubt.", "r²SCAN+rVV10": 3.1, "PBEsol": 2.1, "LDA": 4.1}, {"member": "n = 1 in 16 formula units, Ti₁₅PbO₃₁", "note": "By formal charges, its ions' shifts give a polarisation in µC/cm² of 10.2 in r²SCAN+rVV10, 11.9 in PBEsol and 11.4 in the LDA. Its own record lists a doubt.", "r²SCAN+rVV10": 7.2, "PBEsol": 7.2, "LDA": 7.1}, {"member": "n = 1 in 12 formula units, Ti₁₁PbO₂₃", "note": "By formal charges, its ions' shifts give a polarisation in µC/cm² of 15.1 in r²SCAN+rVV10, 16 in PBEsol and 16.6 in the LDA. Its own record lists a doubt.", "r²SCAN+rVV10": 9.3, "PBEsol": 8.1, "LDA": 6.7}, {"member": "n = 1 in 8 formula units, Ti₇PbO₁₅", "note": "By formal charges, its ions' shifts give a polarisation in µC/cm² of 24.9 in r²SCAN+rVV10, 25.3 in PBEsol and 26.5 in the LDA. Its own record lists a doubt.", "r²SCAN+rVV10": 18.6, "PBEsol": 17.0, "LDA": 18.3}, {"member": "n = 2 in 8 formula units, Ti₆Pb₂O₁₄", "note": "As the cell repeats, its added Pb atoms form endless rows of sites under 4.7 Å apart. By formal charges, its ions' shifts give a polarisation in µC/cm² of 39.8 in r²SCAN+rVV10, 40.6 in PBEsol and 39.3 in the LDA. Its own record lists a doubt.", "r²SCAN+rVV10": 18.8, "PBEsol": 17.8, "LDA": 18.5}], "agreement": {"margin": 0.4, "all methods": {"on_each_member's_sign": {"agree": 5, "disagree": 0}, "on_each_pair's_order": {"agree": 8, "disagree": 0, "too_close_to_tell": 2}}, "PBEsol against r²SCAN+rVV10": {"on_each_member's_sign": {"agree": 5, "disagree": 0}, "on_each_pair's_order": {"agree": 9, "disagree": 0, "too_close_to_tell": 1}, "mean_difference": -0.96, "mean_absolute_difference_as_percent_of_the_mean_size": 8.4, "mean_absolute_difference_in_changes_between_members_as_percent_of_their_mean_size": 7.9}, "LDA against r²SCAN+rVV10": {"on_each_member's_sign": {"agree": 5, "disagree": 0}, "on_each_pair's_order": {"agree": 8, "disagree": 0, "too_close_to_tell": 2}, "mean_difference": -0.46, "mean_absolute_difference_as_percent_of_the_mean_size": 7.5, "mean_absolute_difference_in_changes_between_members_as_percent_of_their_mean_size": 17.3}}}, {"quantity": "the permittivity between fields of ±1 MV/cm along the most polarisable axis", "methods_and_checks": [{"for": ["n = 0"], "about": "DFT in VASP at 0 K, in small ordered cells, from structures that the learned potential PET-MAD proposed. Each functional has its own relaxations. Of the checks against measurements that bear on such cells, r²SCAN+rVV10 passed none and missed 1, as the members' records say."}, {"for": ["n = 1 in 16 formula units, Ti₁₅PbO₃₁", "n = 1 in 12 formula units, Ti₁₁PbO₂₃", "n = 1 in 8 formula units, Ti₇PbO₁₅", "n = 2 in 8 formula units, Ti₆Pb₂O₁₄"], "about": "DFT in VASP at 0 K, in small ordered cells, from structures that the learned potential PET-MAD proposed. Each functional has its own relaxations. Of the checks against measurements that bear on such cells, r²SCAN+rVV10 passed none and missed 1, as the members' records say. A doped cell is one arrangement in one shape of cell, either of which can decide the sign of a change."}], "members": [{"member": "n = 0", "note": "Its own record lists a doubt.", "r²SCAN+rVV10": 304.0, "PBEsol": 415.0, "LDA": 272.0}, {"member": "n = 1 in 16 formula units, Ti₁₅PbO₃₁", "note": "Its own record lists a doubt.", "r²SCAN+rVV10": 201.0, "PBEsol": 239.0, "LDA": 193.0}, {"member": "n = 1 in 12 formula units, Ti₁₁PbO₂₃", "note": "The field switches it in PBEsol. Its own record lists a doubt.", "r²SCAN+rVV10": 185.0, "PBEsol": 218.0, "LDA": 183.0}, {"member": "n = 1 in 8 formula units, Ti₇PbO₁₅", "note": "Its own record lists a doubt.", "r²SCAN+rVV10": 58.0, "PBEsol": 65.4, "LDA": 60.2}, {"member": "n = 2 in 8 formula units, Ti₆Pb₂O₁₄", "note": "As the cell repeats, its added Pb atoms form endless rows of sites under 4.7 Å apart. Its own record lists a doubt.", "r²SCAN+rVV10": 60.8, "PBEsol": 64.0, "LDA": 60.6}], "agreement": {"margin": 8.2, "all methods": {"on_each_member's_sign": {"agree": 5, "disagree": 0}, "on_each_pair's_order": {"agree": 9, "disagree": 0, "too_close_to_tell": 1}}, "PBEsol against r²SCAN+rVV10": {"on_each_member's_sign": {"agree": 5, "disagree": 0}, "on_each_pair's_order": {"agree": 9, "disagree": 0, "too_close_to_tell": 1}, "mean_difference": 38.5, "mean_absolute_difference_as_percent_of_the_mean_size": 23.8, "mean_absolute_difference_in_changes_between_members_as_percent_of_their_mean_size": 38.9}, "LDA against r²SCAN+rVV10": {"on_each_member's_sign": {"agree": 5, "disagree": 0}, "on_each_pair's_order": {"agree": 9, "disagree": 0, "too_close_to_tell": 1}, "mean_difference": -8.0, "mean_absolute_difference_as_percent_of_the_mean_size": 5.5, "mean_absolute_difference_in_changes_between_members_as_percent_of_their_mean_size": 12.1}}}, {"quantity": "the gap, in eV", "methods_and_checks": [{"for": ["n = 0"], "about": "DFT in VASP at 0 K, in small ordered cells, from structures that the learned potential PET-MAD proposed. Each functional has its own relaxations, but for the hybrids and any G₀W₀, which are on the r²SCAN+rVV10 structures. Of the checks against measurements that bear on such cells, HSE06 passed 1 and missed none, as the members' records say."}, {"for": ["n = 1 in 16 formula units, Ti₁₅PbO₃₁", "n = 1 in 12 formula units, Ti₁₁PbO₂₃", "n = 1 in 8 formula units, Ti₇PbO₁₅", "n = 2 in 8 formula units, Ti₆Pb₂O₁₄"], "about": "DFT in VASP at 0 K, in small ordered cells, from structures that the learned potential PET-MAD proposed. Each functional has its own relaxations, but for the hybrids and any G₀W₀, which are on the r²SCAN+rVV10 structures. Of the checks against measurements that bear on such cells, HSE06 passed 1 and missed none, as the members' records say. A doped cell is one arrangement in one shape of cell, either of which can decide the sign of a change."}], "members": [{"member": "n = 0", "note": "Its own record lists a doubt.", "r²SCAN+rVV10": 2.21, "PBEsol": 1.87, "LDA": 1.84, "HSE06": 3.4, "dielectric-dependent hybrid": 3.0, "G₀W₀": 3.56}, {"member": "n = 1 in 16 formula units, Ti₁₅PbO₃₁", "note": "Its own record lists a doubt.", "r²SCAN+rVV10": 2.39, "PBEsol": 2.05, "LDA": 2.0, "HSE06": 3.43, "dielectric-dependent hybrid": 3.23}, {"member": "n = 1 in 12 formula units, Ti₁₁PbO₂₃", "note": "Its own record lists a doubt.", "r²SCAN+rVV10": 2.4, "PBEsol": 2.08, "LDA": 1.97, "HSE06": 3.34, "dielectric-dependent hybrid": 3.2}, {"member": "n = 1 in 8 formula units, Ti₇PbO₁₅", "note": "Its own record lists a doubt.", "r²SCAN+rVV10": 2.58, "PBEsol": 2.26, "LDA": 2.17, "HSE06": 3.57, "dielectric-dependent hybrid": 3.43}, {"member": "n = 2 in 8 formula units, Ti₆Pb₂O₁₄", "note": "As the cell repeats, its added Pb atoms form endless rows of sites under 4.7 Å apart. Its own record lists a doubt.", "r²SCAN+rVV10": 2.41, "PBEsol": 2.06, "LDA": 1.99, "HSE06": 3.33, "dielectric-dependent hybrid": 3.22}], "agreement": {"margin": 0.02, "all methods": {"on_each_member's_sign": {"agree": 5, "disagree": 0}, "on_each_pair's_order": {"agree": 5, "disagree": 3, "too_close_to_tell": 2}}, "PBEsol against r²SCAN+rVV10": {"on_each_member's_sign": {"agree": 5, "disagree": 0}, "on_each_pair's_order": {"agree": 7, "disagree": 0, "too_close_to_tell": 3}, "mean_difference": -0.334, "mean_absolute_difference_as_percent_of_the_mean_size": 13.9, "mean_absolute_difference_in_changes_between_members_as_percent_of_their_mean_size": 10.5}, "LDA against r²SCAN+rVV10": {"on_each_member's_sign": {"agree": 5, "disagree": 0}, "on_each_pair's_order": {"agree": 7, "disagree": 0, "too_close_to_tell": 3}, "mean_difference": -0.404, "mean_absolute_difference_as_percent_of_the_mean_size": 16.8, "mean_absolute_difference_in_changes_between_members_as_percent_of_their_mean_size": 19.7}, "HSE06 against r²SCAN+rVV10": {"on_each_member's_sign": {"agree": 5, "disagree": 0}, "on_each_pair's_order": {"agree": 5, "disagree": 2, "too_close_to_tell": 3}, "mean_difference": 1.02, "mean_absolute_difference_as_percent_of_the_mean_size": 42.4, "mean_absolute_difference_in_changes_between_members_as_percent_of_their_mean_size": 84.2}, "dielectric-dependent hybrid against r²SCAN+rVV10": {"on_each_member's_sign": {"agree": 5, "disagree": 0}, "on_each_pair's_order": {"agree": 7, "disagree": 0, "too_close_to_tell": 3}, "mean_difference": 0.818, "mean_absolute_difference_as_percent_of_the_mean_size": 34.1, "mean_absolute_difference_in_changes_between_members_as_percent_of_their_mean_size": 21.1}}}]}